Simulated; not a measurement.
{"material": "amorphous Tm₀.₈Ta₀.₂O₁.₇ on 4H-SiC", "family": "amorphous insulators on GaN and silicon carbide", "design": {"channel": "4H-SiC", "host": "Tm", "guest": "Ta", "share": 0.2, "nitrogen": 0}, "what": "one cell of amorphous Tm₀.₈Ta₀.₂O₁.₇", "formula": "Ta7Tm29O61", "method": "Quenched from the melt with the learned potential PET-MAD, which also gave the vibrations, and relaxed with its cell in r²SCAN (our DFT code). The gap with vibrations is from one snapshot, so its difference from the gap at rest is noisy. A gap is at Γ. It passes over one filled level for every 20 anions, and up to as many empty ones that are spread over fewer than ten atoms. The optical permittivity is from r²SCAN in VASP.", "check_against_measurements": {"summary": "Barriers for holes were compared with 18 photoemission values from three groups, mostly of simple oxides on GaN. A change of insulator within one group's values was 0.63 eV off, against 1.03 eV for predicting no change, but among the metal oxides alone it was hardly better than predicting no change. Barriers for electrons failed the same check (1.6 eV off, no better than no change), and oxynitrides, the interface's own dipole and the other properties are unchecked.", "properties": {"barrier for holes": {"bar": "missed, with an error in a change of 0.63 eV, where 0.5 was allowed and predicting no change gives 1.03", "least_change_taken_as_resolved": "0.65 eV"}}, "failed": {"barrier for electrons": "an error in a change of 1.63 eV, against a bar of 0.50 and 1.60 for predicting no change"}}, "known_limit": "Against 12 measured cases on GaN and SiC, ten of this method's conduction edges were within about 0.8 eV, as often high as low. MgO's was about 3 eV too low, and that of an oxide of Al and Ti 1.5 eV too high. So a change in the barrier for electrons between insulators was no better than predicting none. Where our DFT code holds a lanthanide's 4f shell in the core, it uses pslibrary's PAW files with an added f projector. That projector was set by agreement with VASP, so a repeat in VASP isn't wholly independent.", "caveats": ["The learned potential treated Tm as Lu. DFT has Tm with its 4f shell in the core, so the edges leave out any 4f levels.", "By our own rule, a cell is partly crystallised if its cations' strongest Bragg peak is over half a perfect crystal's. Glassy ones have 0.15 to 0.4 of it, and some lie between.", "The hybrid's gaps of these glasses can miss those of real films by about 2 eV either way. Silica's is 9.9 eV against a measured 8.9 (Afanas'ev and Stesmans, 2000), and MgO's barriers on GaN are 2.3 eV for holes and 0.1 for electrons, against a measured 1.2 and 2.8 (Supardan and colleagues, 2019)."], "quench_ps": 14.4, "partly_crystallised": false, "density_g_cm3": 8.923, "optical_permittivity_zz": 3.796, "gap_ev": {"r2scan": 4.351, "hse06": 5.384, "dielectric_dependent_pbe0": 6.261, "dielectric_dependent_pbe0_with_vibrations": 5.917}, "cations": {"Ta": {"anions_around": 5.429, "median_bond_angstrom": 1.944}, "Tm": {"anions_around": 6.655, "median_bond_angstrom": 2.243}}, "largest_force_left_ev_angstrom": 0.02, "structure_from_learned_potential": {"lattice_angstrom": [[10.973, 0.0, 0.0], [0.0, 10.973, 0.0], [0.0, 0.0, 10.973]], "sites_fractional": [["O", 0.933, 0.1294, 0.6066], ["Tm", 0.0171, 0.7076, 0.6335], ["Ta", 0.0321, 0.2422, 0.6902], ["Ta", 0.1248, 0.3857, 0.9987], ["O", 0.134, 0.8471, 0.5362], ["O", 0.9172, 0.7429, 0.8071], ["O", 0.5321, 0.0377, 0.1454], ["Tm", 0.8885, 0.5696, 0.9084], ["O", 0.7649, 0.8893, 0.9213], ["Tm", 0.492, 0.6976, 0.551], ["O", 0.987, 0.6321, 0.4462], ["Tm", 0.8568, 0.316, 0.1727], ["Tm", 0.784, 0.8017, 0.422], ["O", 0.4181, 0.0732, 0.6118], ["O", 0.1451, 0.5255, 0.896], ["O", 0.7393, 0.6513, 0.5853], ["O", 0.3324, 0.9747, 0.8687], ["Tm", 0.3464, 0.0291, 0.0624], ["O", 0.5339, 0.8757, 0.9669], ["O", 0.4157, 0.459, 0.8938], ["O", 0.7473, 0.4728, 0.1632], ["Ta", 0.7959, 0.4905, 0.6058], ["O", 0.8818, 0.7092, 0.0591], ["Tm", 0.3105, 0.935, 0.5177], ["O", 0.6924, 0.8653, 0.2329], ["Tm", 0.5335, 0.382, 0.5544], ["Tm", 0.2792, 0.2211, 0.5269], ["O", 0.3523, 0.6976, 0.8973], ["O", 0.5688, 0.7403, 0.7593], ["Tm", 0.4897, 0.8632, 0.259], ["O", 0.4872, 0.0164, 0.3959], ["O", 0.7223, 0.414, 0.4656], ["O", 0.1175, 0.6824, 0.2177], ["O", 0.3152, 0.8563, 0.1551], ["Tm", 0.352, 0.1556, 0.7871], ["Tm", 0.2325, 0.6592, 0.0473], ["O", 0.3733, 0.7828, 0.4104], ["O", 0.5436, 0.6659, 0.1759], ["O", 0.3413, 0.2083, 0.1827], ["Tm", 0.3359, 0.4056, 0.2949], ["O", 0.0045, 0.2786, 0.8573], ["O", 0.9245, 0.3527, 0.5731], ["O", 0.1051, 0.7944, 0.9944], ["Tm", 0.9944, 0.1171, 0.9911], ["Tm", 0.1862, 0.7005, 0.4077], ["Tm", 0.687, 0.7546, 0.0541], ["Tm", 0.9265, 0.5901, 0.2348], ["O", 0.7037, 0.6012, 0.9316], ["O", 0.6373, 0.0023, 0.7187], ["Tm", 0.8108, 0.0253, 0.2385], ["O", 0.3813, 0.3124, 0.6713], ["O", 0.9347, 0.9518, 0.0912], ["O", 0.2453, 0.4516, 0.108], ["O", 0.6779, 0.4295, 0.7109], ["O", 0.9527, 0.4137, 0.3116], ["Tm", 0.8122, 0.2262, 0.4578], ["Tm", 0.2788, 0.4851, 0.7303], ["Tm", 0.0031, 0.9868, 0.4866], ["O", 0.5175, 0.536, 0.4073], ["O", 0.4298, 0.2883, 0.4192], ["O", 0.1776, 0.6035, 0.6105], ["O", 0.7204, 0.212, 0.2782], ["O", 0.9541, 0.1375, 0.3294], ["Ta", 0.6174, 0.5376, 0.2621], ["Tm", 0.7408, 0.8317, 0.7182], ["Tm", 0.5255, 0.1813, 0.2816], ["O", 0.7499, 0.0233, 0.4443], ["O", 0.9703, 0.4674, 0.0523], ["O", 0.2456, 0.53, 0.3933], ["O", 0.8034, 0.1466, 0.05], ["O", 0.6173, 0.8491, 0.5268], ["O", 0.5137, 0.3962, 0.1934], ["O", 0.1695, 0.136, 0.6867], ["O", 0.75, 0.6383, 0.321], ["O", 0.1923, 0.0609, 0.421], ["O", 0.926, 0.5339, 0.7149], ["Tm", 0.6394, 0.0499, 0.9669], ["Ta", 0.5944, 0.0328, 0.5501], ["Ta", 0.9464, 0.8516, 0.9413], ["Tm", 0.4146, 0.3298, 0.0284], ["O", 0.0487, 0.2649, 0.1097], ["O", 0.1858, 0.3084, 0.3818], ["O", 0.15, 0.3563, 0.6283], ["O", 0.4844, 0.1709, 0.9362], ["O", 0.4518, 0.5408, 0.652], ["O", 0.2407, 0.2708, 0.9278], ["Tm", 0.1393, 0.1702, 0.2614], ["Ta", 0.4264, 0.83, 0.83], ["O", 0.8854, 0.8548, 0.5836], ["Tm", 0.5598, 0.5497, 0.8183], ["O", 0.9486, 0.884, 0.326], ["Tm", 0.0763, 0.4511, 0.4662], ["Tm", 0.0952, 0.8762, 0.1807], ["O", 0.6324, 0.2009, 0.545], ["O", 0.3751, 0.8211, 0.6625], ["O", 0.1546, 0.0472, 0.1048], ["O", 0.9932, 0.9869, 0.851]]}, "structure_after_r2scan": {"lattice_angstrom": [[10.688, 0.082, 0.175], [0.082, 11.5, -0.135], [0.175, -0.135, 10.818]], "sites_fractional": [["O", 0.93, 0.1333, 0.6081], ["Tm", 0.0198, 0.7087, 0.6219], ["Ta", 0.0235, 0.2474, 0.6904], ["Ta", 0.1104, 0.3735, 0.999], ["O", 0.1384, 0.8424, 0.5219], ["O", 0.9208, 0.7404, 0.8023], ["O", 0.5546, 0.0389, 0.1454], ["Tm", 0.8937, 0.5724, 0.9053], ["O", 0.7708, 0.8866, 0.9221], ["Tm", 0.5032, 0.6971, 0.5583], ["O", 0.9854, 0.6335, 0.4338], ["Tm", 0.8491, 0.3142, 0.1737], ["Tm", 0.7902, 0.8028, 0.4124], ["O", 0.4177, 0.0694, 0.615], ["O", 0.1287, 0.5147, 0.8947], ["O", 0.7245, 0.6479, 0.5839], ["O", 0.3255, 0.9794, 0.8725], ["Tm", 0.3607, 0.0356, 0.0661], ["O", 0.5287, 0.8885, 0.9673], ["O", 0.3901, 0.4749, 0.9047], ["O", 0.7417, 0.4698, 0.1718], ["Ta", 0.7873, 0.4953, 0.6098], ["O", 0.8919, 0.706, 0.0559], ["Tm", 0.3158, 0.9319, 0.515], ["O", 0.7032, 0.8654, 0.236], ["Tm", 0.5318, 0.3814, 0.5625], ["Tm", 0.2787, 0.2185, 0.5292], ["O", 0.3614, 0.7032, 0.9061], ["O", 0.5661, 0.7457, 0.7619], ["Tm", 0.4955, 0.8644, 0.2627], ["O", 0.4917, 0.0117, 0.4008], ["O", 0.719, 0.4087, 0.4765], ["O", 0.1348, 0.6841, 0.2048], ["O", 0.3187, 0.8918, 0.1841], ["Tm", 0.3502, 0.1514, 0.7882], ["Tm", 0.2279, 0.6261, 0.029], ["O", 0.3883, 0.777, 0.4127], ["O", 0.5386, 0.6818, 0.1703], ["O", 0.3544, 0.2114, 0.1824], ["Tm", 0.3378, 0.3974, 0.2939], ["O", 0.9924, 0.2754, 0.8617], ["O", 0.9161, 0.3505, 0.5836], ["O", 0.1208, 0.787, 0.9846], ["Tm", 0.0046, 0.1068, 0.9859], ["Tm", 0.1998, 0.6942, 0.3948], ["Tm", 0.6966, 0.7621, 0.0561], ["Tm", 0.9225, 0.5791, 0.2357], ["O", 0.7023, 0.6106, 0.9339], ["O", 0.6442, 0.004, 0.7289], ["Tm", 0.8122, 0.0261, 0.2343], ["O", 0.381, 0.3101, 0.6796], ["O", 0.9441, 0.9473, 0.0847], ["O", 0.2299, 0.4355, 0.1076], ["O", 0.6712, 0.4437, 0.7256], ["O", 0.9466, 0.4104, 0.3142], ["Tm", 0.8113, 0.2261, 0.4638], ["Tm", 0.2702, 0.4791, 0.7275], ["Tm", 0.0028, 0.9858, 0.4882], ["O", 0.5126, 0.5329, 0.4033], ["O", 0.4339, 0.2906, 0.4215], ["O", 0.1797, 0.5979, 0.6018], ["O", 0.718, 0.2118, 0.2831], ["O", 0.9526, 0.1338, 0.3312], ["Ta", 0.6031, 0.5497, 0.2511], ["Tm", 0.7413, 0.8307, 0.7206], ["Tm", 0.527, 0.1659, 0.2918], ["O", 0.753, 0.0257, 0.4463], ["O", 0.9551, 0.4587, 0.0533], ["O", 0.2303, 0.5232, 0.373], ["O", 0.8093, 0.1383, 0.0492], ["O", 0.6221, 0.8544, 0.5352], ["O", 0.4976, 0.4296, 0.1677], ["O", 0.1663, 0.1454, 0.6906], ["O", 0.742, 0.6451, 0.3132], ["O", 0.1948, 0.0643, 0.4283], ["O", 0.9285, 0.5419, 0.702], ["Tm", 0.6497, 0.0493, 0.9559], ["Ta", 0.6011, 0.0329, 0.5585], ["Ta", 0.9616, 0.8471, 0.9353], ["Tm", 0.4093, 0.3306, 0.0192], ["O", 0.0429, 0.2581, 0.1102], ["O", 0.1834, 0.3042, 0.3858], ["O", 0.1467, 0.3558, 0.628], ["O", 0.4864, 0.1692, 0.9347], ["O", 0.4495, 0.5432, 0.6569], ["O", 0.2364, 0.2665, 0.9246], ["Tm", 0.1382, 0.1673, 0.2655], ["Ta", 0.4196, 0.8369, 0.8356], ["O", 0.8866, 0.8524, 0.5805], ["Tm", 0.542, 0.5697, 0.8336], ["O", 0.956, 0.8905, 0.3222], ["Tm", 0.0723, 0.4516, 0.4676], ["Tm", 0.1106, 0.8728, 0.1736], ["O", 0.6287, 0.1972, 0.5566], ["O", 0.3725, 0.8251, 0.666], ["O", 0.1586, 0.0502, 0.1031], ["O", 0.0084, 0.9741, 0.8444]]}, "run_times": ["r²SCAN and HSE06 on the channel's crystal in our DFT code (8 atoms): 8 s on 16 vCPUs (Intel Xeon).", "melt, quench and vibrations of the glass with PET-MAD, 6 runs (97 atoms): 732 to 1,465 s each on 4 vCPUs (AMD EPYC, Intel Xeon).", "r²SCAN relaxation of the glass in our DFT code, 6 runs (97 atoms): 130 to 481 s each on 16 vCPUs (AMD EPYC, Intel Xeon).", "levels of the glass in our DFT code, once with HSE06 and twice with dielectric-dependent PBE0, 6 runs (97 atoms): 181 to 296 s each on 16 vCPUs (AMD EPYC).", "melt and quench of the insulator on the channel with PET-MAD, 10 runs (272 atoms): 606 to 1,728 s each on 16 vCPUs (AMD EPYC, Intel Xeon).", "r²SCAN relaxation of the stack in our DFT code, 10 runs (368 atoms): 291 to 757 s each on 16 vCPUs (Intel Xeon)."]}